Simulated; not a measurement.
{"material": "amorphous Ge₃₇Se₆₃", "family": "selector and phase-change alloys", "design": {"base": "Se", "second": "Ge", "second_percent": 37, "third": null, "third_percent": 0, "fourth": null, "fourth_percent": 0}, "nominal_atomic_percent": {"Ge": 37.0, "Se": 63.0}, "method": "One cell of this glass, which learned potentials quenched from the melt and DFT then relaxed. One cell's values scatter about the glass's. The melts were cooled under a load, which was chosen to bring six trial glasses near their measured densities. So fast a quench leaves more disorder than a real glass has, and the composition may really crystallise or unmix. VASP then calculated the cells in r²SCAN+rVV10 at one k-point, without spin. A cell counts as relaxed if no force is over 0.15 eV/Å. A learned potential proposes how the ions follow a strain or a field, and directions in which it slides are pinned. That can leave one cell's modulus a fifth too high. The moduli are Voigt's averages, an upper bound. Neighbours are counted within 0.4 Å of the sum of their covalent radii but not across four-membered rings, and their means are over the atoms. The mean bond length averages each kind of bond's median. The formation energy is from the elements' crystals and molecules, whose runs had their own cutoff and k-meshes, with no correction. The electrons' responses are plain r²SCAN's. The spectrum is of independent electrons on a finer mesh, with the empty bands raised by HSE06's shift. Tauc's line is fitted where α is 100,000 to 400,000 per cm. The index is at 1550 nm, from that spectrum alone. The index leaves out the defects' absorption, below the Tauc gap or under 0.25 eV in r²SCAN. A nearly gapless cell's index can be a fifth from the others'.", "check_against_measurements": {"summary": "Against measurements on chalcogenide films and glasses, this method's mean error, and its root-mean-square error in a change, were: density 3% low and 4% (32 cases, and 1 with no value); Young's modulus 14% low and 20% (32 cases); index 7% high and 11% (18 cases); dielectric constant κ 4% high and 24% (8 cases, and 2 with no value); Tauc gap 22% low and 29% (27 cases). Over amorphous materials of all sorts, they were 1% high and 2% for 50 bond lengths, and 1% high and 13% for 53 coordination numbers. Between like materials the Tauc gap did no better than predicting no change. There were too few cases to judge dielectric constant κ. No formation energy or thermal conductivity was compared.", "properties": {"density": {"bar": "met", "least_change_taken_as_resolved": "10%"}, "Young's modulus": {"bar": "missed, with an error in a change of 20%, against a bar of 13% and 44% for predicting no change", "least_change_taken_as_resolved": "22%"}, "refractive index": {"bar": "missed, with an error in a change of 11%, against a bar of 3.5% and 22% for predicting no change", "least_change_taken_as_resolved": "13%"}, "mean bond length": {"bar": "missed, with an error in a change of 2.7% among films, against a bar of 2% and 22% for predicting no change", "least_change_taken_as_resolved": "4%"}, "mean coordination number": {"bar": "missed, with an error in a change of 13% (15% among films), against a bar of 10% and 69% for predicting no change", "least_change_taken_as_resolved": "17%"}}, "failed": {"Tauc gap, between like materials": "an error in a change of 29%, against a bar of 9% and 24% for predicting no change"}}, "atoms_in_the_cell": {"Ge": 37, "Se": 63}, "density_g_per_cm3": 4.405, "youngs_modulus_gpa": 18.653, "mean_coordination": 2.72, "mean_bond_length_angstrom": 2.395, "formation_energy_ev_per_atom": -0.191, "static_dielectric_constant": 10.919, "refractive_index": 2.682, "tauc_gap_ev": 1.475, "bulk_modulus_gpa": 15.579, "shear_modulus_gpa": 7.172, "electronic_dielectric_constant": 6.903, "hse06_gap_between_levels_at_gamma_ev": 1.424, "failures": [], "structure_from_the_learned_potential": {"cubic_cell_side_angstrom": 14.227, "positions_angstrom": {"Ge": [[5.025, 6.521, 10.393], [2.197, 8.683, 8.543], [13.917, 13.335, 12.663], [6.984, 4.645, 2.137], [9.493, 10.79, 5.86], [1.652, 0.146, 6.56], [6.041, 11.72, 2.016], [7.592, 7.586, 7.058], [4.668, 5.029, 14.173], [12.264, 5.344, 9.717], [13.149, 6.988, 2.842], [5.788, 1.261, 7.132], [7.871, 13.188, 0.139], [1.459, 9.522, 5.381], [13.879, 7.119, 7.223], [9.672, 7.856, 10.053], [2.315, 11.615, 12.735], [12.114, 2.366, 3.312], [0.973, 11.697, 8.803], [0.709, 5.43, 11.482], [4.139, 13.417, 9.872], [11.825, 12.514, 6.693], [6.865, 9.476, 4.678], [11.337, 8.063, 0.089], [1.667, 2.796, 0.908], [12.649, 2.147, 11.08], [7.748, 6.657, 13.182], [7.211, 4.161, 5.691], [2.421, 5.5, 3.112], [13.341, 9.939, 2.153], [12.69, 1.617, 6.207], [4.539, 2.581, 3.958], [5.144, 2.825, 10.354], [7.27, 0.829, 11.611], [11.849, 1.721, 0.305], [8.463, 10.063, 12.248], [2.645, 10.661, 2.184]], "Se": [[2.107, 5.242, 0.539], [2.943, 7.9, 10.63], [11.04, 6.454, 2.062], [13.346, 3.339, 1.401], [5.975, 11.881, 13.867], [11.039, 6.902, 8.36], [0.044, 11.012, 12.319], [0.078, 8.074, 1.026], [7.87, 5.334, 7.64], [7.537, 2.806, 10.376], [13.283, 0.497, 4.167], [12.521, 6.006, 11.908], [7.849, 8.989, 8.92], [10.219, 1.777, 2.032], [8.003, 12.996, 2.478], [14.107, 9.029, 8.859], [1.964, 13.92, 13.201], [11.397, 3.167, 9.294], [10.948, 12.058, 4.511], [4.008, 12.488, 2.933], [0.528, 2.875, 11.751], [4.896, 4.48, 5.314], [6.013, 2.43, 2.129], [5.359, 6.272, 2.049], [2.948, 8.76, 3.529], [3.212, 9.956, 14.21], [2.223, 2.843, 3.494], [13.053, 8.892, 4.326], [4.792, 0.755, 11.692], [9.091, 8.44, 5.167], [14.197, 12.288, 6.514], [0.078, 5.32, 3.973], [8.261, 4.641, 0.116], [11.262, 10.385, 1.212], [5.546, 8.003, 5.95], [4.364, 2.833, 8.16], [8.799, 5.952, 11.17], [11.513, 3.484, 5.304], [3.933, 11.304, 10.955], [5.433, 7.231, 12.844], [12.569, 13.7, 0.371], [3.755, 4.468, 11.225], [9.616, 12.407, 12.822], [0.399, 2.099, 7.389], [0.249, 5.251, 8.864], [11.12, 0.374, 7.498], [6.087, 13.479, 8.448], [10.862, 2.52, 12.596], [6.406, 9.415, 2.405], [10.554, 10.938, 7.954], [4.678, 0.531, 5.183], [10.718, 9.507, 11.302], [8.537, 4.958, 3.919], [2.082, 0.025, 9.13], [7.236, 11.568, 5.706], [3.033, 10.72, 7.612], [0.574, 11.792, 2.344], [2.153, 7.284, 6.594], [8.705, 8.52, 0.063], [7.765, 1.252, 13.852], [7.929, 2.007, 6.432], [8.356, 13.08, 10.847], [12.857, 14.021, 10.651]]}}, "structure_relaxed_by_dft": {"cubic_cell_side_angstrom": 14.241, "positions_angstrom": {"Ge": [[5.15, 6.501, 10.446], [2.217, 8.652, 8.565], [13.965, 13.418, 12.737], [7.061, 4.605, 2.351], [9.494, 10.957, 5.383], [1.8, 0.029, 6.917], [5.937, 11.709, 1.964], [8.041, 7.327, 6.94], [4.758, 4.958, 0.026], [12.286, 5.399, 9.822], [13.1, 7.105, 2.814], [5.646, 1.056, 7.083], [7.897, 13.179, 0.157], [1.365, 9.509, 5.437], [13.88, 7.101, 7.229], [9.55, 7.807, 10.086], [2.341, 11.63, 12.76], [12.231, 2.434, 3.36], [0.771, 11.584, 8.807], [0.816, 5.445, 11.497], [4.142, 13.359, 9.953], [11.804, 12.605, 6.571], [6.935, 9.404, 4.513], [11.254, 8.104, 0.031], [1.699, 2.906, 0.841], [12.703, 2.202, 11.13], [7.792, 6.636, 13.341], [7.113, 4.057, 5.961], [2.482, 5.627, 3.092], [13.259, 10.068, 2.068], [12.893, 1.653, 6.257], [4.501, 2.603, 3.98], [5.222, 2.729, 10.311], [7.398, 0.774, 11.625], [11.901, 1.846, 0.33], [8.43, 10.033, 12.227], [2.557, 10.711, 2.169]], "Se": [[2.197, 5.385, 0.498], [2.982, 7.851, 10.625], [11.02, 6.46, 2.04], [13.403, 3.475, 1.429], [5.944, 11.993, 13.822], [10.953, 6.789, 8.414], [0.04, 11.078, 12.372], [0.008, 8.187, 0.986], [7.34, 5.13, 8.004], [7.612, 2.637, 10.199], [13.45, 0.583, 4.178], [12.671, 6.094, 11.998], [7.707, 8.752, 9.013], [10.306, 1.862, 2.096], [7.967, 12.878, 2.495], [14.118, 8.983, 8.942], [2.008, 13.925, 13.307], [11.45, 3.208, 9.358], [10.986, 12.48, 4.338], [3.91, 12.56, 2.86], [0.599, 2.879, 11.76], [4.831, 4.45, 5.371], [6.095, 2.388, 2.254], [5.435, 6.231, 2.135], [2.811, 8.82, 3.545], [3.212, 9.969, 14.237], [2.212, 2.974, 3.409], [12.894, 9.065, 4.241], [4.922, 0.703, 11.74], [9.273, 8.904, 4.258], [14.187, 12.334, 6.466], [0.099, 5.484, 3.939], [8.355, 4.65, 0.324], [11.204, 10.49, 1.065], [5.807, 7.953, 5.934], [4.262, 2.617, 8.191], [8.895, 5.882, 11.383], [11.707, 3.541, 5.368], [3.974, 11.245, 11.005], [5.451, 7.155, 12.972], [12.62, 13.84, 0.427], [3.896, 4.377, 11.258], [9.643, 12.298, 12.87], [0.607, 2.142, 7.4], [0.241, 5.271, 8.882], [11.293, 0.442, 7.557], [5.934, 13.277, 8.37], [10.925, 2.655, 12.639], [6.037, 9.406, 2.306], [10.452, 10.941, 7.583], [4.371, 0.516, 5.148], [10.683, 9.463, 11.296], [8.515, 4.92, 4.221], [2.016, 14.171, 9.479], [7.195, 11.622, 5.431], [2.906, 10.755, 7.647], [0.51, 11.898, 2.26], [2.15, 7.265, 6.594], [8.66, 8.564, 0.167], [7.889, 1.236, 13.868], [7.743, 1.761, 6.262], [8.463, 13.018, 10.879], [12.893, 14.084, 10.721]]}}, "run_times": ["melt and quench on a learned NEP in LAMMPS, and an anneal on PET-MAD-S 1.6, 6 runs (100 atoms): 695 to 2,226 s each on 4 vCPUs (AMD EPYC, Intel Xeon).", "r²SCAN+rVV10 relaxation in VASP, 6 runs (100 atoms): 314 to 1,450 s each on 16 vCPUs (AMD EPYC, Intel Xeon).", "r²SCAN response to a field in VASP, 4 runs (100 atoms): 1,008 to 1,135 s each on 16 vCPUs (Intel Xeon).", "r²SCAN+rVV10 force constants in VASP, 4 runs (100 atoms): 441 to 494 s each on 16 vCPUs (AMD EPYC, Intel Xeon).", "r²SCAN+rVV10 elastic constants in VASP, 6 runs (100 atoms): 695 to 1,020 s each on 16 vCPUs (AMD EPYC, Intel Xeon).", "HSE06 levels in VASP, 4 runs (100 atoms): 159 to 249 s each on 16 vCPUs (AMD EPYC, Intel Xeon).", "r²SCAN optical spectrum in VASP, 4 runs (100 atoms): 367 to 663 s each on 16 vCPUs (AMD EPYC, Intel Xeon)."]}